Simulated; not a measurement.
{"formula": "Li3Np3RuS8", "space_group": "R-3m", "property": "magnetic ground state among collinear orders", "method": {"name": "r²SCAN", "program": "dft", "known_error": "On compounds of Ce, Yb and the actinides in our tests, it told rightly whether a magnet has a net moment or is an antiferromagnet in 29 of 41, and gave moments to 30 of 43 that have no magnetic order."}, "notes": ["The moments are spins alone, and a site's is that within a sphere whose radius is about 0.4 of its atom's shortest bond.", "A label such as S1 counts that element's sites, in the structure's order.", "The values with spin–orbit coupling rest on a further run, with no atom moved and the spins started along c. All the others leave it out. A small change in an actinide's spin doesn't show that the coupling matters little.", "The polarisation is averaged over about 0.1 eV.", "A partly filled 5f shell has several states in r²SCAN, and a calculation can end in one that is up to 0.1 eV per atom above the lowest, with another gap and another ranking of the magnetic orders.", "The moments on neptunium are the spins alone, without the orbital moment, which opposes the spin and is usually as large or larger. The real moments on neptunium, and their order, may be quite different, or they may vanish.", "r²SCAN can give a metal moments that are too large, or that the real one lacks, and can choose the wrong order."], "caution": "Some of these results are doubtful; see the notes after them.", "values": {"magnetic_order": "ferrimagnetic", "kind_of_order_is_decided_in_this_method": false, "net_moment_μB_per_formula_unit": 10.0, "magnetisation_T": 0.37, "site_moments_μB": {"Np": 3.36, "Ru": -0.6, "S1": -0.07, "S2": -0.07}, "spin_polarisation_at_fermi_level_percent": 100, "whole_band_gap_of_the_insulating_spin_eV": 1.55, "with_spin_orbit": {"sizes_of_spin_moments_μB": {"Np": 3.19, "Ru": 0.54}, "net_spin_moment_μB_per_formula_unit": 9.63}, "without_it_on_the_same_k_points": {"sizes_of_spin_moments_μB": {"Np": 3.36, "Ru": 0.61}, "net_spin_moment_μB_per_formula_unit": 10.0}, "list_of_orders": [{"order": "the ground state's order (spins opposed in none of the Np–Np pairs at 3.84 Å, all of the Np–Ru pairs at 3.84 Å and none of the Np–Np pairs at 6.57 Å)", "energy_meV_per_magnetic_atom": 0}, {"order": "spins opposed in none of the Np–Np pairs at 3.84 Å, all of the Np–Ru pairs at 3.84 Å and all of the Np–Np pairs at 6.57 Å", "energy_meV_per_magnetic_atom": 0.3}, {"order": "spins opposed in 2/3 of the Np–Np pairs at 3.84 Å, 2/3 of the Np–Ru pairs at 3.84 Å and 2/3 of the Np–Np pairs at 6.57 Å", "energy_meV_per_magnetic_atom": 37}]}, "structure": {"cell": {"a": 7.682, "c": 18.556}, "sites": [["Li", "9d", 0.5, 0, 0.5], ["Np", "9e", 0.5, 0, 0], ["Ru", "3a", 0, 0, 0], ["S", "6c", 0, 0, 0.2469], ["S", "18h", 0.1498, 0.8502, 0.0784]], "relaxed_in": "r²SCAN", "starting_structure": "a calculated one from the Alexandria database"}, "ground_state": {"method": "r²SCAN", "program": "dft", "energy_above_hull_meV_per_atom": 102}, "notes_on_the_results": {"notes": ["By their coarse meshes of k-points, the list's energies can be several meV off.", "The magnetic order is undecided, since the lowest states are too close to rank with confidence. One of them has opposed spins and no net moment, and the values are for another. Spins are opposed in all of the Np–Ru pairs at 3.84 Å.", "This is the lowest state found from eight collinear starts. The list's distances and energies, per Np or Ru atom, are from rougher runs with fewer k-points, on the structure relaxed from parallel spins. Some spins of a parallel start turned over by themselves, so there is no relaxed parallel state to compare with. The list leaves out further states, from +39 up.", "It is a half-metal, with its gap in the minority spin. r²SCAN puts the filled 5f levels of neptunium too high and the empty ones too low, which can close a gap, and then makes its magnetic order and spin polarisation unreliable."]}}